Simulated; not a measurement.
{"formula": "NiF2", "space_group": "Pa-3", "property": "effective masses", "method": {"name": "r²SCAN+U without spin–orbit coupling or phonons, as the bare bands' conductivity masses, averaged over each edge's carriers at 300 K", "program": "The DFT code and BoltzTraP2 26.3.1"}, "notes": ["The distance to the next band is the least at one k-point, among the states within 0.1 eV of the edge.", "The masses are averaged over magnetic domains.", "The moments are held in their order, which a real crystal may have lost at 300 K. Another order, even of nearly the same energy, can halve or double a heavy mass.", "These masses can depend strongly on the U, and with the same U two codes differed by a quarter in one of our tests. Real carriers in such a crystal may hop as small polarons, which are left out.", "The remaining notes are on the crystal's structure and ground state.", "In our tests on five chlorides and bromides, the gap in r²SCAN with a U was up to 1.5 eV too narrow. We have tested no fluoride, whose gap may be several eV too narrow.", "r²SCAN+U can choose the wrong magnetic order, or give one to a crystal that really has none."], "caution": "Some of these results are doubtful; see the notes after them.", "structure": {"cell": {"a": 4.956}, "sites": [["Ni", "4a", 0, 0, 0], ["F", "8c", 0.3442, 0.3442, 0.3442]], "relaxed_in": "r²SCAN+U (U = 2.4 eV on Ni)", "starting_structure": "a calculated one from the Alexandria database"}, "values": {"electron_mass_mₑ": 11, "electron_density_of_states_mass_mₑ": 15, "effective_density_of_conduction_states_at_300_K_per_cm3": 1.4e+21, "conduction_bottom_at": "X", "distance_to_the_next_conduction_band_of_its_spin_eV": 0.0, "hole_mass_mₑ": 2.2, "hole_density_of_states_mass_mₑ": 2.3, "effective_density_of_valence_states_at_300_K_per_cm3": 8.7e+19, "valence_top_at": "Γ", "distance_to_the_next_valence_band_of_its_spin_eV": 0.13}, "ground_state": {"method": "r²SCAN+U", "program": "dft", "energy_above_hull_meV_per_atom": 41, "magnetic_order": "antiferromagnetic"}, "notes_on_the_results": {"notes": ["The remaining notes are on the crystal's structure and ground state.", "The crystal lies 41 meV per atom above another structure of this formula, a measured one (COD 2100985) in space group P4_2/mnm."], "on_the_method": {"known_error": "We have no test on magnets or on bands as narrow as its electrons', whose masses depend strongly on the functional and the U, and whose real carriers often hop as small polarons."}}, "run_times": {"this_property": ["r²SCAN+U single point with band energies, 6 runs (12 atoms, 432 k-points, spin-polarised): from 12 s (bands at 1 k-point) to 54 s (bands at 291 k-points) on 16 vCPUs, summing to 2.8 min.", "BoltzTraP2, band interpolation and Boltzmann transport (12 atoms, 16 bands, 459 irreducible k-points): 16 s on 4 vCPUs (Intel Xeon).", "Together these used 46 vCPU-minutes."]}}